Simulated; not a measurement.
{"formula": "Ra2NiF6", "space_group": "I4/mmm", "property": "electric field gradients and quadrupole couplings", "method": {"name": "r²SCAN+U (U = 2.4 eV on Ni)", "program": "our DFT code", "known_error": "In our tests on 74 crystals, none a known magnet or with a U, 83 quadrupole couplings lay typically 10% from the measured ones, but small ones can be far off, and in four salts with nearly degenerate d orbitals Fe's Mössbauer splittings were mostly 1.6 to 3 times too large."}, "notes": ["The gradients are for atoms at rest. Vzz is the tensor's principal value of largest size. A coupling is the size of eQVzz/h, for the isotope's tabulated quadrupole moment Q (Stone, IAEA, INDC(NDS)-0833, 2021). A site's number counts its element's sites in the structure's order.", "The gradient at Ni is less sure than the known error says. In our repeats of gradients over 0.3 × 10²¹ V/m² that passed our other checks, our DFT code's and VASP's sizes differed by over a quarter at 17 of 48 sites of Ni and 12 of 44 of Ir, against 4% of all others.", "We haven't compared a gradient at Ra with measurement, so the known error doesn't cover it.", "The gradients are those of the magnetic state, whose order, uneven filling of the orbitals or slight distortion can give a site a gradient or an asymmetry that the structure's symmetry forbids. Where it makes a site's atoms differ, the largest is given. An NQR line leaves out the hyperfine field of that order, which would split it.", "The values leave out spin–orbit coupling.", "The remaining notes are on the crystal's structure and ground state.", "Rough estimates, from structures that learned potentials relaxed, put some other structures of this formula higher, and DFT didn't calculate them.", "Nearly all the compounds of Ra from which the hull is built are copies of like elements' compounds, so a missing competing phase is likelier than usual.", "In our tests on five chlorides and bromides, the gap in r²SCAN with a U was up to 1.5 eV too narrow. We have tested no fluoride, whose gap may be several eV too narrow.", "r²SCAN+U can choose the wrong magnetic order, or give one to a crystal that really has none."], "values": {"sites": {"Ra": {"Vzz_1e21_V_per_m2": -0.051, "asymmetry": 0.01}, "Ni": {"Vzz_1e21_V_per_m2": -7.06, "asymmetry": 0.0, "Vzz_axis": "along c (towards a neighbouring F)", "isotope": "61Ni", "quadrupole_coupling_size_MHz": 27.7, "highest_NQR_line_MHz": 13.8}, "F1": {"Vzz_1e21_V_per_m2": 9.12, "asymmetry": 0.02}, "F2": {"Vzz_1e21_V_per_m2": 1.34, "asymmetry": 0.0}, "F3": {"Vzz_1e21_V_per_m2": 5.08, "asymmetry": 0.0}}}, "structure": {"cell": {"a": 4.145, "c": 16.558}, "sites": [["Ra", "4e", 0, 0, 0.3523], ["Ni", "2a", 0, 0, 0], ["F", "4c", 0, 0.5, 0], ["F", "4d", 0, 0.5, 0.25], ["F", "4e", 0, 0, 0.117]], "relaxed_in": "r²SCAN+U (U = 2.4 eV on Ni)", "starting_structure": "a guess, made by putting other elements into another crystal's structure, with its cell estimated from like compounds, by learned potentials and a fit to DFT's volumes"}, "ground_state": {"method": "r²SCAN+U", "program": "our DFT code", "energy_above_hull_meV_per_atom": 0, "magnetic_order": "antiferromagnetic"}, "notes_on_the_results": {"notes": ["By Löwdin's projections, Ni's d orbitals hold 8.19 electrons, and dxy + dx²−y² − (dxz + dyz)/2 − dz² is −0.03, with z along the axis of Vzz. These counts move charge from anions to cations, so they compare only between sites with like neighbours, and to about 0.03 electron. A positive imbalance makes Vzz more positive, but uneven p orbitals, which aren't counted, often outweigh it."]}, "run_times": {"this_property": ["Our DFT code, r²SCAN+U single point with electric field gradients (18 atoms, 160 k-points, spin-polarised): 15 s on 16 vCPUs (AMD EPYC).", "Our DFT code, r²SCAN+U single point (18 atoms, 160 k-points, spin-polarised): 29 s on 16 vCPUs (AMD EPYC).", "Together these used 12 vCPU-minutes."]}}